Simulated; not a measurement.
{"formula": "CaLaAu4", "space_group": "I-4m2", "property": "Bader charges", "method": {"name": "r²SCAN, with Bader's analysis of the density", "program": "our DFT code", "known_error": "In our tests on over 100 crystals, our DFT code's and VASP's mean charges of an element differed by 0.01 e in the median, and by about 0.3 e at most, in perchlorates, where our DFT code's match a calculation with all the electrons."}, "notes": ["Sites are numbered by element in the order of the structure's list, and are given only where an element's atoms differ by 0.05 e or more.", "A Bader charge is not an oxidation state: in a salt it's usually smaller, and in an alloy it also counts how the atoms share the space.", "Our own script averages the atoms' charges, and gives any maximum of the density on a bond between two like atoms of a non-metal or metalloid to those atoms.", "Electrons between the atoms, as in an electride, count as an atom's unless the density has a maximum there.", "The values leave out spin–orbit coupling."], "structure": {"cell": {"a": 4.036, "c": 18.142}, "sites": [["Ca", "2a", 0, 0, 0], ["La", "2c", 0, 0.5, 0.25], ["Au", "4e", 0, 0, 0.4263], ["Au", "4f", 0, 0.5, 0.6731]], "relaxed_in": "r²SCAN", "starting_structure": "a calculated one from the Alexandria database"}, "values": {"mean_charges_e": {"Ca": 1.48, "La": 1.7, "Au": -0.8}, "charges_of_unlike_sites_e": {"Au1": -0.77, "Au2": -0.82}, "mean_basin_volumes_Å3": {"Ca": 14.3, "La": 21.9, "Au": 27.9}}, "ground_state": {"method": "r²SCAN", "program": "our DFT code", "energy_above_hull_meV_per_atom": 58, "magnetic_order": "none"}, "notes_on_the_results": {"notes": ["The remaining notes are on the crystal's structure and ground state.", "The crystal lies 58 meV per atom above another structure of this formula, one from OQMD in space group Imm2."]}, "run_times": {"this_property": ["Our DFT code, r²SCAN single point with Bader charges (6 atoms, 576 k-points): 37 s on 4 vCPUs (Intel Xeon)."]}}